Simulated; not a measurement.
{"formula": "AgTaWO6", "space_group": "P-31c", "property": "relaxed structure and formation energy", "method": {"name": "r²SCAN", "program": "dft", "known_error": "On oxides and halides in our tests, it missed measured formation enthalpies by 0.07 eV per atom and volumes by 1% on average. Its competing phases and elements may have used any of our builds. Put on one zero, their energies agreed within 0.13 meV per atom in nine of ten, but about one magnetic run in fifty ended in another state."}, "notes": ["A learned potential took the relaxation's first steps, and DFT finished it. No distortion of lower symmetry was looked for, except any that an order of spins or orbitals brings, so the crystal may be unstable against one.", "The values with spin–orbit coupling rest on a further run, with no atom moved. All the others leave it out.", "The hull is built from a list of measured and predicted phases of these elements, in the same method. Most of those were relaxed by a learned potential and then loosely by DFT, which in a few left the potential's cell as it was.", "In our tests the cohesive energies of 22 transition metals missed by 0.4 eV per atom on average, and a compound carries its elements' errors in proportion.", "The formation energy is relative to fcc Ag, bcc Ta, bcc W and O₂ molecules.", "Our list of phases has no other structure of this formula, so none was compared.", "r²SCAN puts Cu's and Ag's filled d levels too high, so such a compound's gap is typically 0.8 to 1.5 eV too narrow, and can close."], "structure": {"cell": {"a": 5.239, "c": 10.028}, "sites": [["Ag", "2b", 0, 0, 0], ["Ta", "2c", "1/3", "2/3", 0.25], ["W", "2d", "2/3", "1/3", 0.25], ["O", "12i", 0.0089, 0.3867, 0.6428]], "relaxed_in": "r²SCAN", "before_relaxation": {"source": "a calculated one from the Alexandria database", "space_group": "P-31c", "cell": {"a": 5.313, "c": 10.394}, "sites": [["Ag", "2b", 0, 0, 0], ["Ta", "2c", "1/3", "2/3", 0.25], ["W", "2d", "2/3", "1/3", 0.25], ["O", "12i", 0.0068, 0.3843, 0.6454]]}}, "values": {"formation_energy_eV_per_atom": -2.202, "energy_above_hull_meV_per_atom": 73, "cohesive_energy_eV_per_atom": 6.18, "band_gap_eV": 1.95, "gap_is_direct": false, "least_direct_gap_eV": 2.11, "density_g_per_cm3": 7.92, "volume_Å3_per_atom": 13.24, "magnetic_order": "none", "formation_energy_with_spin_orbit_eV_per_atom": -2.193, "band_gap_with_spin_orbit_eV": 1.86, "least_direct_gap_with_spin_orbit_eV": 2.02, "dimensions_of_bonding": 3, "is_polar": false, "nearest_neighbours_Å": {"W–O": 1.92, "Ta–O": 1.99, "Ag–O": 2.46}, "neighbours": {"Ag": "6 O at 2.46 Å [AgO₆ octahedron]", "Ta": "6 O at 1.99 Å [TaO₆ octahedron, angles 77 to 97°]", "W": "6 O at 1.92 Å [WO₆ octahedron, angles 80 to 97°]", "O": "1 W at 1.92 Å, 1 Ta at 1.99 Å (W–O–Ta 101°) and 1 Ag at 2.46 Å"}, "shortest_distances_of_other_pairs_Å": {"Ta–W": 3.02, "Ag–Ta": 3.93, "Ag–W": 3.93}, "lowest_mixture_of_other_formulas": [{"formula": "Ag2Ta4O11", "space_group": "R-3c", "share_of_atoms": 0.472, "formation_energy_eV_per_atom": -2.598, "structure_is_from": "the Materials Project"}, {"formula": "Ag2W2O7", "space_group": "P-1", "share_of_atoms": 0.306, "formation_energy_eV_per_atom": -1.746, "structure_is_from": "the Materials Project"}, {"formula": "WO3", "space_group": "Pbcn", "share_of_atoms": 0.222, "formation_energy_eV_per_atom": -2.313, "structure_is_from": "the Materials Project"}], "energy_above_that_mixture_meV_per_atom": 73}, "notes_on_the_results": {"notes": ["Through its 6 O, Ag shares corners with 6 Ta and 6 W. Through its 6 O, Ta shares edges with 3 W, and corners with 6 Ag. Through its 6 O, W shares edges with 3 Ta, and corners with 6 Ag.", "No moments survive from a start with parallel spins.", "The band gap is indirect, from M to a point near k = (0.66, −0.33, 0.47). The least direct gap lies at M. Here k is in the reciprocal axes of the conventional cell."]}, "run_times": {"relaxation_and_ground_state": ["The learned potential PET-MAD, first guess at the structure, which DFT may not use (18 atoms): 15 s on 4 vCPUs (AMD EPYC).", "r²SCAN single point, 3 runs (18 atoms): from 7 s (32 k-points) to 12 s (196 k-points) on 4 vCPUs (AMD EPYC), summing to 31 s.", "r²SCAN relaxation (18 atoms, 48 k-points, 7 steps): 21 s on 4 vCPUs (AMD EPYC).", "r²SCAN single point with band energies, 3 runs (18 atoms, 48 k-points): from 12 s (bands at 30 k-points) to 13 s (bands at 21 k-points) on 4 vCPUs (AMD EPYC), summing to 38 s.", "r²SCAN+SOC single point with band energies (18 atoms, 32 k-points, bands at 11 k-points): 11 s on 16 vCPUs (AMD EPYC).", "Together these used 9.9 vCPU-minutes."]}}